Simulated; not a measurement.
{"formula": "InAl3P4", "space_group": "P-43m", "property": "a dopant's or impurity's charge states, levels and formation energy", "of": {"defect": "B on Al's site"}, "series": ["Guests on Al's site in InAl3P4 (P-43m)", "B on Al's site in different crystals"], "results": {"r²SCAN": {"method": {"name": "r²SCAN supercell at one k-point, searched from several starting structures in PBEsol, corrected for its size, and set against HSE06's band edges, with the energies of the states that are stable or nearly so from a larger supercell of 96 atoms", "program": "VASP 6.6.1 for the supercells and the alignment of the band edges, and our DFT code for the host's permittivities, gap in HSE06 and competing phases, with our own scripts for the search, the relaxations and the size correction", "known_error": "As it's run here, against 16 measured levels of s and p elements on a site (12 in Si or Ge), this method was 0.09 eV off on average, or 7% of the gap (34% at worst), where guessing mid-gap is 31% off. That passed our mark. It gave no value for 2 more. The tests of the method as it's run here weren't blind: the calculation, and our rules for which values count, were refined after results on those cases had been seen, though nothing was fitted to them. Formation energies were checked only for 8 interstitial 3d metals in Si, and were 0.43 eV (16%) from measured ones on average, and mostly too low.", "formation_energies": "They are VASP's, all lowered by 0.01 eV, which is our DFT code's difference from it on single points at a charge of 0, each with its own elements. That is because VASP's PAW files here are lighter."}, "values": {"host_band_gap_in_HSE06_eV": 2.4, "stable_charges": [0], "transition_levels": [], "formation_energy_with_fermi_level_at_valence_band_top_eV": {"0": 1.64}, "formation_energy_with_fermi_level_in_mid_gap_eV": 1.64, "growth_for_these_energies": {"favours_the_defect": "most", "chemical_potentials_from_elements_at_0_K_eV": {"B": -0.26, "Al": -0.79}, "in_equilibrium_with": ["the phases into which the crystal would decompose, in its place", "solid BP from the Materials Project", "solid AlP from the Materials Project"]}}, "bader_charges": {"method": "Bader's partition of r²SCAN's density in our DFT code, on VASP's structures and spins, in units of e. They are usually much smaller than formal charges.", "by_the_cell's_charge": {"0": {"guest": 0.56, "atom_that_it_replaces": 2.2, "nearest_neighbours": [{"element": "P", "count": 4, "mean_charge": -1.44, "in_the_perfect_crystal": -1.89}]}}}, "second_code": {"method": "Our DFT code repeated the stable states in r²SCAN as single points on VASP's structures and spins, with its own PAW files and its own energies of the elements. It then searched each for a lower electronic state, with the spin free and the atoms held. The structures, the band edges, any change in a larger supercell and any hydrogen-like estimate are taken from the first calculation, so those aren't checked.", "formation_energy_from_the_elements_in_mid_gap": {"VASP_eV": 2.19, "difference_as_percent": -0.6}, "search_by_charge": {"0": "It found no state more than 0.05 eV lower."}}}, "HSE06": {"method": {"name": "HSE06 supercell at one k-point, with the atoms relaxed from where r²SCAN left them after a search in PBEsol, and corrected for its size, with r²SCAN's changes of energy in a larger supercell of 96 atoms", "program": "Our DFT code, after the semilocal runs in VASP 6.6.1, with our own scripts for the search, the relaxations and the size correction", "known_error": "As it's run here, against 18 measured levels of s and p elements on a site (13 in Si or Ge), this method was 0.08 eV off on average, or 9% of the gap (36% at worst), and mostly too high, where guessing mid-gap is 32% off. That passed our mark. The tests of the method as it's run here weren't blind: the calculation, and our rules for which values count, were refined after results on those cases had been seen, though nothing was fitted to them."}, "values": {"host_band_gap_eV": 2.4, "stable_charges": [0], "transition_levels": []}}, "DD-RSH-CAM": {"method": {"name": "DD-RSH-CAM supercell at one k-point, with the atoms relaxed from where r²SCAN left them after a search in PBEsol, and corrected for its size, with r²SCAN's changes of energy in a larger supercell of 96 atoms", "program": "Our DFT code, after the semilocal runs in VASP 6.6.1, with our own scripts for the search, the relaxations and the size correction", "known_error": "As it's run here, against 16 measured levels of s and p elements on a site (13 in Si or Ge), this method was 0.10 eV off on average, or 10% of the gap (42% at worst), and mostly too high, where guessing mid-gap is 31% off. That passed our mark. It gave no value for 2 more. The tests of the method as it's run here weren't blind: the calculation, and our rules for which values count, were refined after results on those cases had been seen, though nothing was fitted to them."}, "values": {"host_band_gap_eV": 2.55, "stable_charges": [0], "transition_levels": []}}}, "formation_energy_from_the_elements_in_mid_gap": {"about": "The guest comes from its element at 0 K, and any atom that it replaces returns to its own, so no compound limits their chemical potentials. The Fermi level is in the middle of HSE06's gap, and each method has its own lowest charge there. The elements have r²SCAN's structures and magnetic orders in each method, but for weak moments and moves worth under 0.05 eV, and any change that r²SCAN found in a larger supercell is added in each. Unless it's noted otherwise, the r²SCAN and rev-vdW-DF2 values are VASP's, shifted by our DFT code's difference from it on single points in r²SCAN. The HSE06 value comes from the same code and supercells as its levels, with no dispersion forces. The rev-vdW-DF2 value comes from single points in VASP on r²SCAN's structures and spins, at each charge within 0.5 eV of the lowest in r²SCAN. HSE06's and rev-vdW-DF2's formation energies haven't been checked against measurements.", "r²SCAN": {"program": "VASP, shifted towards our DFT code", "charge": 0}, "HSE06": {"program": "our DFT code", "charge": 0, "energy_eV": 2.18, "by_charge_with_fermi_level_at_valence_band_top_eV": {"0": 2.18}}, "rev-vdW-DF2": {"program": "VASP, shifted towards our DFT code", "charge": 0, "energy_eV": 1.86}}, "explaining_quantities": {"about": "These are for the first supercell, and the charges that came out stable, except those whose energy is only an estimate. Each functional relaxes from the last one's structure, and stops once it's predicted to gain under 8 meV more (16 in r²SCAN, after its first step), so distances may be a few hundredths of an Å off its own minimum, or still the last one's. One k-point can split bonds that should be equal, by as much as 6% for a soft centre in a narrow gap, and so a splitting of that size doesn't show a real distortion. A guest's move off its site may be false too. Orbitals are Kohn–Sham ones at the supercell's one k-point, which misses the band edges, and count from that functional's own valence-band top with no correction for the cell's charge, so they aren't transition levels. The nearest atoms needn't all be bonded.", "host_band_edges_on_r²SCAN's_structure_with_the_mean_potentials_aligned": {"r²SCAN": {"valence_band_top_eV": 0.0, "conduction_band_bottom_eV": 2.06}, "HSE06": {"valence_band_top_eV": -0.28, "conduction_band_bottom_eV": 2.12}}, "host_static_permittivity_in_r²SCAN_principal_values": [10.2, 10.2, 10.2], "r²SCAN": {"moments_and_shares": "within VASP's atomic spheres", "nearest_atoms_of_the_replaced_atom_Å": {"P": [2.38, 2.38, 2.38, 2.38]}, "by_charge": {"0": {"no_atom_moved_in_this_functional": true, "nearest_atoms_Å": {"P": [2.07, 2.07, 2.07, 2.08]}, "guest_off_its_site_Å": 0.01, "largest_move_of_a_host_atom_Å": 0.31, "the_cell's_moment_μB": 0, "highest_filled_orbital": {"eV": -0.31, "percent_on_the_guest": 0}, "lowest_empty_orbital": {"eV": 2.41, "percent_on_the_guest": 9}}}}, "HSE06": {"moments_and_shares": "Hirshfeld's and Voronoi's, in our DFT code", "nearest_atoms_of_the_replaced_atom_Å": {"P": [2.38, 2.38, 2.38, 2.39]}, "by_charge": {"0": {"nearest_atoms_Å": {"P": [2.08, 2.08, 2.08, 2.08]}, "guest_off_its_site_Å": 0.01, "largest_move_of_a_host_atom_Å": 0.31, "the_cell's_moment_μB": 0, "highest_filled_orbital": {"eV": -0.35, "percent_on_the_guest": 0}, "lowest_empty_orbital": {"eV": 2.8, "percent_on_the_guest": 3}}}}, "DD-RSH-CAM": {"moments_and_shares": "Hirshfeld's and Voronoi's, in our DFT code", "nearest_atoms_of_the_replaced_atom_Å": {"P": [2.38, 2.38, 2.38, 2.38]}, "by_charge": {"0": {"nearest_atoms_Å": {"P": [2.07, 2.08, 2.07, 2.08]}, "guest_off_its_site_Å": 0.01, "largest_move_of_a_host_atom_Å": 0.31, "the_cell's_moment_μB": 0, "highest_filled_orbital": {"eV": -0.34, "percent_on_the_guest": 0}, "lowest_empty_orbital": {"eV": 2.96, "percent_on_the_guest": 3}}}}}, "structure": {"host": {"relaxed_in": "r²SCAN", "relaxed_by": "our DFT code", "cell": {"a": 5.579}, "sites": [["In", "1a", 0, 0, 0], ["Al", "3c", 0, 0.5, 0.5], ["P", "4e", 0.261, 0.261, 0.261]], "starting_structure": "an ordered model of a disordered alloy, made by putting other elements into a structure from the Materials Project or the Crystallography Open Database and relaxing it with the learned potential PET-OMat"}, "defect_in_r²SCAN": {"supercell_vectors_Å": [[-5.579, -5.579, 5.579], [-5.579, 5.579, 5.579], [-5.579, 0.0, -11.159]], "the_16_nearest_atoms_from_the_guest_by_charge_Å": {"0": [["P", -1.26, -1.16, 1.17], ["P", -1.25, 1.17, -1.16], ["P", 1.26, 1.17, 1.16], ["P", 1.26, -1.16, -1.17], ["Al", -2.7, -2.72, -0.02], ["Al", 2.71, -2.72, 0.01], ["Al", -2.71, 2.72, 0.02], ["Al", 2.71, -0.02, 2.72], ["Al", 2.71, 2.72, -0.03], ["Al", -2.71, -0.01, -2.73], ["Al", -2.71, 0.02, 2.74], ["Al", 2.71, 0.02, -2.75], ["In", -0.01, 2.73, 2.74], ["In", -0.01, -2.73, 2.73], ["In", 0.01, 2.72, -2.74], ["In", 0.01, -2.74, -2.74]]}}}, "notes": {"on all the methods": ["Charges from +2 to −2 were calculated, in a supercell of 48 atoms whose images lie 9.7 Å apart. There, at one mean-value k-point, away from Γ, VASP relaxed 22 defect structures with PBEsol, and then, with r²SCAN, the best at each charge that the defect held. A relaxation stops, often at its first step in the second functional, once it is predicted to gain under 4 meV more in the first or 8 meV in the second (16 after its first step), and that gain is counted. One that runs out of steps may have up to 50 meV left. The size correction (after Kumagai and Oba) uses a static permittivity of 10.2. Of the structures in PBEsol, 4 began from random distortions, at a charge of 0. Where PBEsol left other forms near the best there, the lowest few were relaxed in r²SCAN too. Last, one in PBEsol began from the best structure of a nearby charge. That stage found no clearly lower state that is counted.", "An electron that might trap itself beside it wasn't sought.", "Only the nearest neighbours are listed, so longer bonds may be left out.", "Every value leaves out spin–orbit coupling, which in r²SCAN narrows the host's gap by 0.04 eV (2%).", "The host was relaxed with its symmetry kept. On a coarser k-mesh that both codes took, VASP's gap with the supercell's PAW files differs from our DFT code's in HSE06 by +0.001 eV (+0.1%), and in DD-RSH-CAM by +0.004 eV (+0.1%).", "DD-RSH-CAM's share of exact exchange comes from the electronic permittivity in r²SCAN, and wasn't made self-consistent. Fitted to the screening in the random-phase approximation on r²SCAN's bands, its inverse range is 1.23 Å⁻¹.", "The search can still miss a lower structure. In 91 settled defects of a random sample, twelve further random starting structures at each charge that they held lowered the least energy at some Fermi level by over 0.1 eV in 11, in r²SCAN's first supercell. The median of those falls was 0.4 eV (17% of the gap), and the largest 1.9 eV. Counting unstable charges too, 27 of 424 states fell by over 0.1 eV. This record's values include no such further random structures.", "To scale any error here, 0.1 eV is 4.2% of this crystal's gap in HSE06. The tests and other runs of ours that the methods' notes cite mostly used earlier builds of the programs."], "on r²SCAN": ["Aligned by the mean electrostatic potential, HSE06's valence-band top lies 0.28 eV below r²SCAN's, and its conduction-band bottom 0.06 eV above r²SCAN's, whose gap is 2.06 eV with the supercell's settings. Unless it is said below, a deep level stays put while those edges move, so its depth changes by that edge's shift.", "With r²SCAN, VASP also relaxed the states that are stable or nearly so in a larger supercell, of 96 atoms whose images lie 13.7 Å apart, and corrected them likewise. That changed their energies by 0.00 eV at 0. The results include those changes, while the structures are the first cell's. Any other charge takes the change of the nearest one that was repeated. Counting from the valence-band top, the first cell alone gave no level in the gap.", "The defect is neutral at every Fermi level, with no level in the gap. No positive state was found to be stable in the gap (though the crossing (+2/0) lies only 0.26 eV inside the valence band).", "At a charge of 0, it has 4 P at 2.07 Å, where Al had 4 P at 2.38 Å.", "At a charge of +2 it or the atoms near it can rearrange, but the best such structure that was found misses being stable by 0.53 eV where it comes nearest: it has 4 P at 2.00 to 2.07 Å, where Al had 4 P at 2.38 Å, and lies 0.3 Å off the site, and 2 P atoms have moved 0.7 to 0.8 Å towards the defect's site, and two P have formed a bond of 2.28 Å.", "These energies put the crystal 12 meV per atom above its competing phases of other formulas, which is within the functional's error, so it is taken as level with them, which narrows the chemical potentials' range or fixes them.", "With the Fermi level at the valence-band top, the formation energy is 7.62 eV at a charge of −2. By these runs that charge is never stable, and in a larger cell the defect may not keep it.", "HSE06 often makes so wide a gap too narrow, by a few tenths of an eV or, in the widest, by over 2 eV, so levels may lie further from one edge or both than is given, and one just inside the true gap may be missed. The edges' error also passes into the formation energies of charged states, and of those with a shallow or localised carrier.", "The chemical potentials rest on energies at 0 K in r²SCAN, by our DFT code, of the elements, the host and any competing phases, each relaxed within its symmetry and searched for lower magnetic states in small cells. Those phases were picked from lists of known and predicted crystals by earlier calculations and learned potentials' estimates, so one may have been missed. Unmeasured cells that seem to be only the host with a little of the guest weren't counted.", "The formation energy depends only on the difference between the two chemical potentials, and other pairs may give the same."], "on HSE06": ["Our DFT code then relaxed the perfect cell and three of the defect's structures in HSE06, on the same lattice. The perfect cell's atoms moved by up to 0.01 Å, which gained 0.00 eV, and the defect's structures were given the same moves beforehand. The valence-band top and the gap of 2.40 eV are HSE06's by our DFT code for the crystal's own cell, whose atoms were relaxed likewise, but on a k-mesh and with its symmetry kept. That hardly changed the gap.", "At each structure's end our DFT code searched for a lower electronic state, with the net spin free. The atoms were held in that search, so it can miss a state that is lower only once they have moved. For the states that count it found none more than 0.03 eV lower.", "With r²SCAN, VASP also relaxed the states that are stable or nearly so in a larger supercell, of 96 atoms whose images lie 13.7 Å apart, and corrected them likewise. That changed their energies by 0.00 eV at 0. HSE06 wasn't run in that cell, and its energies at those charges are given the same changes. Any other charge takes the change of the nearest one that was repeated.", "The defect is neutral at every Fermi level, with no level found in the gap. No positive state was found to be stable in the gap (though the crossing (+2/0) lies only 0.27 eV inside the valence band). No negative state was found to be stable in the gap.", "Counting from the valence-band top, the study from r²SCAN's energies, in the same gap, has no level in the gap.", "At a charge of 0, it has 4 P at 2.08 Å, where Al had 4 P at 2.38 Å.", "At a charge of +2 it can rearrange, but the best such structure that was found misses being stable by 0.54 eV where it comes nearest: it has 4 P at 2.00 to 2.07 Å, where Al had 4 P at 2.38 Å, and lies 0.3 Å off the site, and 2 P atoms have moved 0.8 Å towards the defect's site, and two P have formed a bond of 2.27 Å.", "The defect's own relaxation in HSE06 gained 0.02 eV at +2, 0.00 eV at 0 and 0.01 eV at −2.", "HSE06 often makes so wide a gap too narrow, by a few tenths of an eV or, in the widest, by over 2 eV, so levels may lie further from one edge or both than is given, and one just inside the true gap may be missed."], "on DD-RSH-CAM": ["Our DFT code then relaxed the perfect cell and three of the defect's structures in DD-RSH-CAM, on the same lattice. The perfect cell's atoms hardly moved. The valence-band top and the gap of 2.55 eV are DD-RSH-CAM's by our DFT code for the crystal's own cell, whose atoms were relaxed likewise, but on a k-mesh and with its symmetry kept. That hardly changed the gap. DD-RSH-CAM's share of exact exchange falls from 100% at short range to 13% at long range, which is the inverse of the crystal's electronic permittivity, and is half way between at 0.4 Å.", "At each structure's end our DFT code searched for a lower electronic state, with the net spin free. The atoms were held in that search, so it can miss a state that is lower only once they have moved. For the states that count it found none more than 0.03 eV lower.", "With r²SCAN, VASP also relaxed the states that are stable or nearly so in a larger supercell, of 96 atoms whose images lie 13.7 Å apart, and corrected them likewise. That changed their energies by 0.00 eV at 0. DD-RSH-CAM wasn't run in that cell, and its energies at those charges are given the same changes. Any other charge takes the change of the nearest one that was repeated.", "The defect is neutral at every Fermi level, with no level found in the gap. No positive state was found to be stable in the gap (though the crossing (+2/0) lies only 0.18 eV inside the valence band). No negative state was found to be stable in the gap.", "Counting from the valence-band top, the study from r²SCAN's energies, in HSE06's gap of 2.4 eV, has no level in the gap.", "At a charge of 0, it has 4 P at 2.08 Å, where Al had 4 P at 2.38 Å.", "At a charge of +2 it can rearrange, but the best such structure that was found misses being stable by 0.36 eV where it comes nearest: it has 4 P at 2.00 to 2.07 Å, where Al had 4 P at 2.38 Å, and lies 0.3 Å off the site, and 2 P atoms have moved 0.7 to 0.8 Å towards the defect's site, and two P have formed a bond of 2.26 Å.", "The defect's own relaxation in DD-RSH-CAM gained 0.01 eV at +2, 0.00 eV at 0 and 0.01 eV at −2."]}, "run_times": ["HSE06 single point, with a search for lower states, in our DFT code (48 atoms): 54 s on 8 vCPUs (AMD EPYC).", "HSE06 relaxation, with a search for lower states, in our DFT code, 4 runs (48 atoms): 34 to 240 s each on 8 vCPUs (AMD EPYC, Intel Xeon).", "HSE06 band edges of the host in our DFT code, 2 runs (8 atoms): 5 to 9 s each on 16 vCPUs (AMD EPYC).", "HSE06 relaxation of the host's own cell in our DFT code (8 atoms): 13 s on 8 vCPUs (AMD EPYC).", "DD-RSH-CAM single point, with a search for lower states, in our DFT code (48 atoms): 67 s on 8 vCPUs (AMD EPYC).", "DD-RSH-CAM relaxation, with a search for lower states, in our DFT code, 4 runs (48 atoms): 33 to 188 s each on 8 vCPUs (AMD EPYC, Intel Xeon).", "DD-RSH-CAM band edges of the host in our DFT code, 2 runs (8 atoms): 6 to 10 s each on 16 vCPUs (AMD EPYC).", "DD-RSH-CAM relaxation of the host's own cell in our DFT code (8 atoms): 36 s on 8 vCPUs (Intel Xeon).", "HSE06 single point of a reference in our DFT code, 2 runs (1 to 12 atoms): 11 to 18 s each on 8 vCPUs (AMD EPYC).", "r²SCAN single point, with a search for lower states, in our DFT code, 2 runs (48 atoms): 21 to 22 s each on 8 vCPUs (AMD EPYC).", "r²SCAN single point of a reference in our DFT code, 2 runs (1 to 12 atoms): 5 to 7 s each on 8 vCPUs (AMD EPYC, Intel Xeon)."]}